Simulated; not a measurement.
{"formula": "AgVO3·H2O", "space_group": "Pnma", "property": "refractive index and optical absorption", "method": {"name": "r²SCAN+rVV10 by independent particles, moved to HSE06's gap, without excitons, local fields, phonons or spin–orbit coupling", "program": "dft", "known_error": "In our tests on 54 crystals with direct gaps over 1.2 eV, it missed the refractive index measured below the gap by 3% on average, while Abbe numbers were about a quarter too high, and absorption near the edge was often only half the measured."}, "notes": ["Local fields would lower the index and the absorption most for light polarised perpendicular to its layers. In our tests on four layered semiconductors, that index less the one within the layers was 0.2 to 0.6 too high, so a large birefringence may be half the real one, and a small one many times too small or of the wrong sign.", "The onsets share the error of HSE06's gap. In our tests on 25 oxides of early transition metals to which it gave 2 to 4 eV, HSE06 missed the measured gap, mostly an edge of absorption, by 0.4 eV on average, and was usually too wide.", "Coordinates of k are in the reciprocal axes of the conventional cell.", "The remaining notes are on the crystal's structure and ground state.", "r²SCAN+rVV10 puts Cu's and Ag's filled d levels too high, so such a compound's gap is typically 0.8 to 1.5 eV too narrow, and can close."], "structure": {"cell": {"a": 6.565, "b": 3.69, "c": 15.382}, "sites": [["Ag", "4c", 0.0862, 0.25, 0.0941], ["V", "4c", 0.3804, 0.25, 0.9387], ["O", "4c", 0.0842, 0.25, 0.4685], ["O", "4c", 0.1243, 0.25, 0.9453], ["O", "4c", 0.1994, 0.25, 0.2281], ["O", "4c", 0.4513, 0.25, 0.8372], ["H", "8d", 0.1427, 0.0449, 0.2607]], "relaxed_in": "r²SCAN+rVV10", "starting_structure": "a calculated one from the Materials Project"}, "values": {"refractive_index_at_long_wavelengths": 2.03, "electronic_permittivity": 4.11, "refractive_index_at_589_nm": 2.11, "refractive_index_at_589_nm_by_polarisation": {"along a": 2.22, "along b": 2.04, "along c": 2.07}, "birefringence_at_long_wavelengths": 0.147, "birefringence_at_589_nm": 0.184, "abbe_number": 15, "onset_of_direct_absorption_at_1_per_μm_eV": 3.42, "onset_above_band_gap_eV": 0.09, "onset_of_direct_absorption_at_10_per_μm_eV": 3.43, "direct_absorption_at_589_nm_per_μm": 0, "efficiency_of_an_ideal_solar_cell_0.5_μm_thick_by_direct_absorption_percent": 1.5}, "ground_state": {"method": "r²SCAN+rVV10", "program": "dft", "energy_above_hull_meV_per_atom": 57, "magnetic_order": "none"}, "notes_on_the_results": {"notes": ["Every transition is moved up by 1.28 eV, which makes the least direct gap 3.42 eV, as in HSE06. The band gap in HSE06 is 3.33 eV, and without phonons nothing is absorbed between the two.", "The transition across r²SCAN+rVV10's least direct gap, at a point near k = (0.4, 0.38, 0), is weak: its Kane energy 2|p|²/m is 0.12 eV, as a mean over polarisations (0.37 along a, 0.00 along b and 0.00 along c). Several states lie at each end, and the Kane energy is summed over those at one end. No transition at that point up to 3.0 eV higher has a mean Kane energy of 1 eV. But absorption is strong just above that gap, so the transition across the least direct gap doesn't describe the edge.", "Some polarisation reaches 1 per μm at 3.42 eV, and at 3.74 eV all of them do, a spread of 0.32 eV. By axis, it is first reached at 3.42 eV along a, 3.43 eV along b and 3.74 eV along c.", "Up to 10 eV, the mean ε₂, smoothed by 0.1 eV, has 5 peaks, of which the lowest in energy and the most prominent are 1.2 at 3.5 eV, 4.5 at 4.4 eV, 4.4 at 7.3 eV and 4.4 at 9.2 eV."]}, "run_times": {"this_property": ["HSE06 single point with band energies (32 atoms, 24 k-points, bands at 7 k-points): 44 s on 16 vCPUs (AMD EPYC).", "r²SCAN+rVV10 single point with independent-particle optics (32 atoms, 48 k-points, 12-point k-mesh for the optics, 222 bands, k·p interpolation between the k-points): 29 s on 16 vCPUs (AMD EPYC).", "r²SCAN+rVV10 single point with independent-particle optics (32 atoms, 48 k-points, 1 k-point for the optics, 64 empty bands): 25 s on 16 vCPUs (AMD EPYC).", "Together these used 26 vCPU-minutes."]}}